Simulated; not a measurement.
{"formula": "SrCa2WO6", "space_group": "R3", "property": "second-order optical susceptibility", "method": {"name": "r²SCAN perturbation theory to third order, for the electrons at low frequency with the ions held", "program": "The DFT code, with our own scripts for the figures over directions", "known_error": "In our tests on 17 crystals with gaps over 1.5 eV in r²SCAN, a main entry was typically 15% from the one measured with infrared light and at worst 3 times it, in NaNO₂, and small entries were far rougher."}, "notes": ["The response has local fields but no excitons, and keeps r²SCAN's own gap, which is about 4.0 eV on its k-mesh, though a mesh can miss the band edges.", "d is half of χ⁽²⁾, in Voigt's notation with x along a and z along c. Symmetry, and Kleinman's at low frequency, gives the entries that aren't listed, and all change sign in the inverted crystal.", "A powder's d is Kurtz and Perry's root mean square over orientations, which ignores phase matching. The largest d is a size, without its sign.", "The values leave out spin–orbit coupling.", "The remaining notes are on the crystal's structure and ground state.", "In a wide-gap oxide of Ti, V, Nb, Ta, Mo or W, the gap in r²SCAN is typically 0 to 15% below the measured edge of absorption, by our tests.", "With spin–orbit coupling a gap in r²SCAN is usually too narrow, so it needn't be nearer the real one than the gap without."], "structure": {"cell": {"a": 5.742, "c": 14.937}, "sites": [["Sr", "3a", 0, 0, 0], ["Ca", "3a", 0, 0, 0.2203], ["Ca", "3a", 0, 0, 0.7256], ["W", "3a", 0, 0, 0.5159], ["O", "9b", 0.0668, 0.3649, 0.1183], ["O", "9b", 0.0734, 0.6706, 0.2679]], "relaxed_in": "r²SCAN", "starting_structure": "a calculated one from the Alexandria database"}, "values": {"powder_d_pm_per_V": 1.87, "largest_d_with_pump_and_harmonic_polarised_alike_pm_per_V": 2.49, "light_polarised_for_that_d": "at θ = 75° from z and φ = 39° from x", "d_pm_per_V": {"d22": -2.02, "d33": 1.63, "d11": -1.04, "d31": 0.57}, "refractive_indices_for_light_polarised": {"across c": 1.954, "along c": 1.924}, "miller_ratio_pm_per_V": 0.087}, "ground_state": {"method": "r²SCAN", "program": "dft", "energy_above_hull_meV_per_atom": 81, "magnetic_order": "none"}, "notes_on_the_results": {"notes": ["Miller's ratio is the powder's d over the cube of the mean linear susceptibility. The run bounds its own numerical error at 0.01 pm/V in an entry of d."]}, "run_times": {"this_property": ["r²SCAN DFPT Raman tensors and χ⁽²⁾ with their ground state (10 atoms, 3×3×3 k-mesh, 5×5×5 k-mesh for the density and further k-points of its own for the field's response): 19 s on 16 vCPUs (AMD EPYC)."]}}